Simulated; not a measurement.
{"formula": "Y2Zr", "space_group": "I4/mmm", "property": "relaxed structure and formation energy", "method": {"name": "r²SCAN", "program": "dft", "known_error": "On alloys and other crystals with few anions or none in our tests, it missed measured formation enthalpies by 0.05 eV per atom and volumes by 1.5% on average. Its competing phases and elements may have used any of our builds. Put on one zero, their energies agreed within 0.13 meV per atom in nine of ten, but about one magnetic run in fifty ended in another state."}, "notes": ["A learned potential took the relaxation's first steps, and DFT finished it. No distortion of lower symmetry was looked for, except any that an order of spins or orbitals brings, so the crystal may be unstable against one.", "The hull is built from a list of measured and predicted phases of these elements, in the same method. Most of those were relaxed by a learned potential and then loosely by DFT, which in a few left the potential's cell as it was.", "In our tests the cohesive energies of 22 transition metals missed by 0.4 eV per atom on average, and a compound carries its elements' errors in proportion.", "The states at the Fermi level are averaged over about 0.1 eV.", "The formation energy is relative to hcp Y (ferromagnetic in r²SCAN, unlike the real metal; the moments lower that metal by about 40 meV per Y atom) and ω-Zr (lower in r²SCAN than its usual form).", "r²SCAN can give a metal moments that are too large, or that the real one lacks, and can choose the wrong order."], "structure": {"cell": {"a": 3.46, "c": 14.943}, "sites": [["Y", "4e", 0, 0, 0.346], ["Zr", "2a", 0, 0, 0]], "relaxed_in": "r²SCAN", "before_relaxation": {"source": "a calculated one from the Alexandria database", "space_group": "I4/mmm", "cell": {"a": 3.433, "c": 14.659}, "sites": [["Y", "4e", 0, 0, 0.3448], ["Zr", "2a", 0, 0, 0]]}}, "values": {"formation_energy_eV_per_atom": 0.13, "energy_above_hull_meV_per_atom": 130, "cohesive_energy_eV_per_atom": 4.51, "band_gap_eV": 0.0, "states_at_fermi_level_per_eV_per_atom": 1.01, "unenhanced_sommerfeld_coefficient_mJ_per_K2_per_mol_of_atoms": 2.37, "density_g_per_cm3": 5.0, "volume_Å3_per_atom": 29.81, "magnetic_order": "antiferromagnetic", "kind_of_order_is_decided_in_this_method": true, "net_moment_μB_per_formula_unit": 0.0, "dimensions_of_bonding": 3, "is_polar": false, "nearest_neighbours_Å": {"Y–Zr": 3.36}, "neighbours": {"Y": "4 Zr at 3.36 Å and 8 Y (4 at 3.46 and 4 at 3.77 Å) [cuboctahedron]", "Zr": "8 Y at 3.36 Å and 4 Zr at 3.46 Å [cuboctahedron]"}, "lowest_mixture_of_other_formulas": [{"formula": "Y", "share_of_atoms": 0.667}, {"formula": "Zr", "share_of_atoms": 0.333}], "energy_above_that_mixture_meV_per_atom": 130}, "notes_on_the_results": {"notes": ["Another structure of this formula, one built by analogy with a form of Sc₂Zr, in space group C2/m, lies 35 meV per atom below the crystal. That structure has a formation energy of 0.095 eV per atom and 29.5 Å³ per atom, and is listed with 6 atoms in its primitive cell. On its own mesh of k-points, that structure's gap is zero in r²SCAN."]}, "run_times": {"relaxation_and_ground_state": ["The learned potential PET-MAD, first guess at the structure, which DFT may not use (3 atoms): 11 s on 4 vCPUs (AMD EPYC).", "r²SCAN single point, 11 runs: from 4 s (3 atoms, 576 k-points, light settings) to 31 s (6 atoms, 256 k-points, spin-polarised, light settings) on 4 vCPUs (Intel Xeon), summing to 2.8 min.", "r²SCAN single point, 2 runs (6 atoms, spin-polarised): 37 s (288 k-points, light settings) and 49 s (1,600 k-points) on 16 vCPUs (Intel Xeon).", "r²SCAN relaxation, 4 runs (3 atoms, 512 k-points, spin-polarised, 5 steps): 24 to 27 s each on 4 vCPUs (Intel Xeon), summing to 1.7 min.", "r²SCAN relaxation, 3 runs (5 steps): from 9 s (3 atoms, 2,352 k-points) to 18 s (3 atoms, 3,200 k-points) on 16 vCPUs, summing to 42 s.", "r²SCAN single point with band energies (6 atoms, 1,600 k-points, bands at 238 k-points, spin-polarised): 69 s on 16 vCPUs (Intel Xeon).", "Together these used 71 vCPU-minutes."]}}